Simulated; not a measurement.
{"formula": "ZnC6H2O4N2·2H2O", "space_group": "P-1", "property": "point defect", "of": {"defect": "Cl on O's site", "site": ["O", "2i", 0.4365, 0.287, 0.1323]}, "method": {"name": "HSE06 supercell at one k-point, with the atoms held where r²SCAN+rVV10 left them after a search in PBEsol, and corrected for its size", "program": "VASP 6.6.1, with our DFT code for the band gap and the permittivities, and pydefect 0.10.1 for the correction"}, "notes": ["The remaining notes are on the crystal's structure and ground state.", "The gap in r²SCAN+rVV10 is typically 20 to 30% too narrow, by our tests."], "caution": "Some of these results are doubtful; see the notes after them.", "values": {"stable_charges": null, "transition_levels": null}, "structure": {"cell": {"a": 4.973, "b": 6.392, "c": 7.007, "alpha": 100.38, "beta": 102.99, "gamma": 112.57}, "sites": [["Zn", "1a", 0, 0, 0], ["C", "2i", 0.0938, 0.8758, 0.3796], ["C", "2i", 0.1058, 0.8575, 0.576], ["C", "2i", 0.2151, 0.7454, 0.247], ["O", "2i", 0.1916, 0.7724, 0.0697], ["O", "2i", 0.3351, 0.6288, 0.3233], ["O", "2i", 0.4365, 0.287, 0.1323], ["N", "2i", 0.0132, 0.9832, 0.695], ["H", "2i", 0.1978, 0.7459, 0.6371], ["H", "2i", 0.4274, 0.436, 0.1912], ["H", "2i", 0.4182, 0.6934, 0.9452]], "relaxed_in": "r²SCAN+rVV10", "starting_structure": "a measured one from the Crystallography Open Database"}, "ground_state": {"method": "r²SCAN+rVV10", "program": "our DFT code", "energy_above_hull_meV_per_atom": 150, "magnetic_order": "none"}, "notes_on_the_results": {"notes": ["Charges from +1 to −1 were calculated, in a supercell of 84 atoms whose images lie 9.5 Å apart. There, at one mean-value k-point, away from Γ, VASP relaxed twelve defect structures with PBEsol, and then, with r²SCAN+rVV10, the best at each charge that the defect held. A relaxation stops, often at its first step in the second functional, once it is predicted to gain under 4 meV more in the first or 8 meV in the second, and that gain is counted. One that runs out of steps may have up to 50 meV left. The size correction (after Kumagai and Oba) uses a static permittivity of 3.8 to 5.8 by axis. Of three sites it is on the one that is lowest at a charge of +1, by 1.07 and 1.48 eV in PBEsol. Its other charges were started only there, and on another site its levels may differ.", "VASP then ran HSE06 on two of the defect's structures and on the perfect cell, with the atoms held. Those are the states that were stable in r²SCAN or might become so, and the hybrid hasn't tested any other charge. The valence-band top is the perfect cell's highest level, moved by r²SCAN's step from its k-point to the true top, and the gap of 3.6 eV is HSE06's by our DFT code.", "Its levels in HSE06 aren't settled, since not every run finished soundly.", "Counting from the valence-band top, the study from r²SCAN+rVV10's energies, in the same gap, has (+1/0) not settled.", "These further numbers aren't settled. HSE06 has only a state at a charge of +1, and so no level.", "The remaining notes are on the crystal's structure and ground state.", "Its volume ends 6% smaller than in the measured structure from which it began. The calculation leaves out thermal and zero-point expansion."], "on_the_method": {"known_error": "Twenty donors' levels were 0.13 eV from measured ones on average, but the eight deeper than 0.1 eV were 0.3 off and the worst 1.2."}}, "run_times": {"this_property": ["Our DFT code, r²SCAN single point (21 atoms, 60 k-points): 9 s on 4 vCPUs (AMD EPYC).", "Our DFT code, r²SCAN single point (21 atoms, 240 k-points): 13 s on 16 vCPUs (AMD EPYC).", "Our DFT code, r²SCAN single point with band energies, 3 runs (21 atoms, 60 k-points): from 6 s (bands at 30 k-points) to 10 s (bands at 212 k-points) on 16 vCPUs (AMD EPYC), summing to 23 s.", "Our DFT code, HSE06 single point with band energies (21 atoms, 60 k-points, bands at 3 k-points): 54 s on 16 vCPUs (AMD EPYC).", "Our DFT code, r²SCAN single point with band energies (21 atoms, 108 k-points, bands at 4 k-points): 5 s on 16 vCPUs (AMD EPYC).", "Our DFT code, r²SCAN DFPT Γ-point phonons, permittivity and Born charges with their ground state (21 atoms, 96 k-points, further k-points of its own for the field's response): 80 s on 16 vCPUs (Intel Xeon).", "pydefect, finite-size charge corrections, 21 runs: 2 to 5 s each on 4 vCPUs (AMD EPYC), summing to 67 s.", "Its runs, timed or not, include those on the perfect crystal, and the semilocal search for the defect's structures."]}}